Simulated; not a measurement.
{"property": "adsorption energy", "adsorbate": "SiMe3(NMe2)", "adsorbate_name": "(dimethylamino)trimethylsilane", "adsorbate_formula": "C5H15NSi", "surface": "bare amorphous InGaZnO₄", "series": ["Adsorption of trimethylsilyl compounds, Me3SiX, on bare amorphous InGaZnO₄, changing the group X"], "definition": "The energy of the slab with one adsorbate, less those of the relaxed clean slab and the free adsorbate, so that a negative one means binding. It has no zero-point, thermal or spin–orbit term.", "method": "Plane-wave PAW DFT, with a dipole correction and Gaussian smearing of 0.01 eV, extrapolated to none. r²SCAN+rVV10 relaxed the slabs at a cutoff of 570 eV with the Γ point. rev-vdW-DF2, RPBE-D3, HSE06-D3 and ωB97M-V are self-consistent single points on those structures, at 510 eV (570 for ωB97M-V). D3 is the dftd3 library's, with zero damping for RPBE and Becke–Johnson damping for HSE06. The free adsorbate is in a box, at Γ, relaxed from a conformer that the learned potential OrbMol chose. The DFT code's cutoffs are the middle of a smooth edge, and its single points have its search for lower electronic states. The slab's runs have no spin, and that with the adsorbate was tested for a magnetic state.", "slab": "The slab was cut from a glass that the learned potential PET-MAD-S 1.6 quenched from the melt, and that r²SCAN+rVV10 relaxed to zero stress. Its lower part is held, and carries three split water molecules. That potential placed the water, and annealed the slab, and r²SCAN+rVV10 then chose among several forms. Its cell has 51 O, 12 Zn, 12 In, 12 Ga and 6 H, and one adsorbate on one side, which is 0.86 per nm².", "search": "The learned potential PET-MAD with D3 and another learned potential proposed poses from 240 starts and 48 further moves. DFT took a few steps in 10 trials, and went on to relax 4. The search was for the whole molecule, and didn't look for its reactions, whose products may lie much lower. Starts were put in contact, so a barrier may lie between the gas and a structure here.", "known_errors": "Against 25 measured energies of small molecules on bare MgO, TiO₂ and ZnO, r²SCAN+rVV10 passed our check. It missed them by 0.12 eV on average (20% of their mean), always binding too strongly, and changes between like cases by 0.08 eV (23%). The other methods' errors in the energies were 9% in rev-vdW-DF2, 17% in RPBE-D3, 24% in HSE06-D3 and 19% in ωB97M-V. None of those adsorbates had Si, so this case counts as unchecked. In 76 adsorptions of molecules on silicon and, less often, its oxide and nitride, mostly weak ones, the mean differences from our values corrected to CCSD(T) were 8% (0.05 eV) for r²SCAN+rVV10, 10% for rev-vdW-DF2, 12% for ωB97M-V, 15% for RPBE-D3 and 17% for HSE06-D3. In 70 random cases, two searches that were at least as thorough as this one differed by over 0.05 eV in five (by up to 1.2 eV, or about 50%), and in a sixth only one of them found a minimum with the molecule whole. So a lower structure is missed in a few per cent or more. In 25 cases, 1.3 to 2 times the area moved the energy by 0.02 eV on average (1%), and 0.19 at most. In 27 cases on nine crystalline faces, a slab half as thick again moved it by 0.01 eV on average (1%) and 0.08 at most, but on rutile TiO₂(110) the thickness moved it by up to 0.3 eV (12%). ", "notes": ["This is one patch of 1.2 nm² of one glass, whose sites differ from each other and from other patches'."], "adsorption_energy_eV": {"r²SCAN+rVV10": -1.97, "rev-vdW-DF2": -1.67, "RPBE-D3": -1.81, "HSE06-D3": -1.97, "ωB97M-V": -2.01}, "agreement": "The 5 functionals agree on the sign. They span 0.34 eV, or 17% of r²SCAN+rVV10's value.", "log10_of_the_desorption_rate_per_s": {"about": "Only an estimate, which takes the binding energy for the barrier. Its prefactor of 1e16 per second is assumed, and could be off by two or three powers of ten. Each 0.1 eV of error in the energy is about another, and r²SCAN+rVV10 mostly binds too strongly, so the true rate is probably higher, and may lie outside the range. A reaction may come first.", "150 °C": {"r²SCAN+rVV10": -7, "range_over_the_functionals": [-8, -4]}, "300 °C": {"r²SCAN+rVV10": -1, "range_over_the_functionals": [-2, 1]}}, "in_r²SCAN+rVV10": {"geometry": {"about": "A bond here is a distance within 0.4 Å of the sum of two covalent radii, or 0.3 Å with H.", "binding": "Its N is bonded to 1 Zn of the surface.", "bonds_to_the_surface": {"adsorbate N (which had bonds to 2 C and 1 Si) to surface Zn (which had bonds to 3 O)": {"ang": [2.07], "bond_index_ICOBI": [0.26]}}, "height_of_its_lowest_N_over_the_outermost_O_ang": 0.58, "its_most_changed_bonds_free_and_adsorbed_ang": {"Si–N": [[1.735, 1.829]], "C–N": [[1.449, 1.486], [1.449, 1.482]], "Si–C": [[1.869, 1.857], [1.869, 1.858], [1.877, 1.869]]}, "angles_free_and_adsorbed_deg": {"at its bonded N": [[111.6, 120.0, 120.1], [107.9, 110.4, 110.7]]}, "largest_move_in_the_slab_but_for_H_ang": {"Zn": 0.46}, "shortest_distance_to_its_periodic_images_ang": 5.3}, "parts_of_the_energy_eV": {"straining_the_slab": 0.42, "straining_the_adsorbate": 0.27, "between_its_periodic_images_without_the_slab": -0.01, "joining_the_two_in_those_shapes": -2.65}, "rVV10's_term_within_the_whole_eV": -0.54, "bader_charges_e": {"net_on_the_adsorbate's_atoms": 0.15, "at_its_closest_bonds_before_and_after": {"adsorbate N (which had bonds to 2 C and 1 Si)": [-1.51, -1.43], "surface Zn (which had bonds to 3 O)": [1.28, 1.28]}}, "dipole_of_the_free_adsorbate_debye": 0.21, "shift_of_the_vacuum_level_on_adsorption_eV": -1.19, "other_relaxed_structures": [{"binding": "Its N is bonded to 1 Zn of the surface.", "closest_bonds": ["adsorbate N (which had bonds to 2 C and 1 Si) to surface Zn (which had bonds to 3 O), 2.08 Å"], "energy_from_the_same_zero_eV": -1.92}, {"binding": "Its N is bonded to 1 In of the surface.", "closest_bonds": ["adsorbate N (which had bonds to 2 C and 1 Si) to surface In (which had bonds to 4 O), 2.35 Å"], "energy_from_the_same_zero_eV": -1.67}], "structure": {"about": "In Å, from the slab's nearest atom, with z along the outward normal.", "cell_ang": [[10.829, 0.0, 0.0], [0.318, 10.751, 0.0], [0.0, 0.0, 32.0]], "adsorbate": ["Si -1.06 0.76 2.93", "C -1.19 2.50 2.32", "H -1.80 2.53 1.41", "H -1.72 3.10 3.06", "H -0.23 2.98 2.13", "C -2.64 -0.17 2.61", "H -3.39 0.19 3.32", "H -2.55 -1.25 2.71", "H -3.00 0.07 1.60", "C -0.64 0.74 4.75", "H -0.58 -0.27 5.17", "H -1.44 1.26 5.28", "H 0.29 1.27 4.98", "C 1.59 0.65 2.25", "N 0.31 -0.08 2.05", "C 0.48 -1.46 2.55", "H 1.52 1.68 1.90", "H 2.39 0.13 1.70", "H 1.87 0.64 3.31", "H -0.41 -2.05 2.36", "H 0.72 -1.46 3.62", "H 1.32 -1.93 2.04"], "nearest_atoms_of_the_slab": ["Zn 0.00 0.00 0.00", "O 2.29 3.71 1.46", "O -1.94 -3.05 1.09", "O -2.50 2.76 -0.94", "Zn 2.28 -2.83 -0.11", "O -1.84 -0.25 -0.64", "O 1.09 -4.05 0.59", "Ga -0.75 3.25 -0.88", "O 0.35 1.81 -0.53", "Zn 3.33 -0.48 -0.88", "O -0.17 4.81 -0.06", "Ga -2.29 -1.99 -0.37", "O 3.17 1.37 -0.86", "Ga -0.76 -4.10 0.18", "In 3.77 2.96 0.31", "O 1.31 -1.27 -0.98", "Ga 1.72 4.91 0.26", "O 3.98 -2.15 -0.21", "O -5.11 3.18 0.56", "Ga -4.33 3.15 -1.04", "O -0.99 -3.06 -1.34"]}}, "orbital_levels_from_the_vacuum_eV": {"about": "A thin slab's edges differ from a thick crystal's, and may be those of either face. An empty level within 1.2 eV of the vacuum is left out.", "r²SCAN+rVV10": {"clean_slab_over_the_whole_zone": {"highest_filled": -7.22, "lowest_empty": -5.28}, "free_adsorbate": {"highest_filled": -4.97}, "with_the_adsorbate_on_the_mesh": {"highest_filled": -6.17, "lowest_empty": -4.07, "shares_of_those_on_the_adsorbate": [0.0, 0.02]}}, "HSE06": {"clean_slab_over_the_whole_zone": {"highest_filled": -8.01, "lowest_empty": -4.99}, "free_adsorbate": {"highest_filled": -5.67}, "with_the_adsorbate_on_the_mesh": {"highest_filled": -7.02, "lowest_empty": -3.78, "shares_of_those_on_the_adsorbate": [0.01, 0.01]}}}, "runs_below": "They are those on the slab with its adsorbate, and any that ran out of memory. The references' had like inputs, and are left out with their warnings. The first steps were stopped after six on purpose, which the DFT code can call a failure.", "run_times": ["relaxations with a learned potential, and not DFT (115 atoms): 51 s on one shared H100.", "search for poses with the learned potential PET-MAD-S 1.6.0 and D3 (115 atoms): 2,113 s on 16 vCPUs (AMD EPYC).", "r²SCAN+rVV10 first steps from several poses in the DFT code, 3 runs (115 atoms): 216 to 439 s each on 8 vCPUs (AMD EPYC).", "r²SCAN+rVV10 relaxation, 4 runs (115 atoms): 45 to 151 s each on 8 vCPUs (AMD EPYC).", "r²SCAN+rVV10 single point, 3 runs (115 atoms): 132 to 248 s each on 8 vCPUs (AMD EPYC).", "rev-vdW-DF2 and RPBE single points (115 atoms): 74 s on 8 vCPUs (AMD EPYC).", "HSE06 single point (115 atoms): 18 s on one H200.", "ωB97M-V single point (115 atoms): 28 s on one H200."]}